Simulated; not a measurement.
{"formula": "BaTe2", "space_group": "C2/c", "property": "band gap under pressure", "method": {"name": "r²SCAN+rVV10, from cells of slightly less and more volume with the shape and atoms relaxed, at 0 K", "program": "dft", "known_error": "In our tests of r²SCAN on nine mostly stiff crystals without moments, the gap's dE/d ln V was on average 1.0 eV from the measured one and its dE/dP 7 meV per GPa, though a soft crystal's error per GPa can be many times that."}, "notes": ["The slopes leave out spin–orbit coupling, which can change them.", "The remaining notes are on the crystal's structure and ground state.", "Without spin–orbit coupling, a narrow gap in r²SCAN+rVV10 of a compound of Sb, Te, Hg or Tl can be too wide as well as too narrow.", "With spin–orbit coupling a gap in r²SCAN+rVV10 is usually too narrow, so it needn't be nearer the real one than the gap without."], "caution": "Some of these results are doubtful; see the notes after them.", "structure": {"cell": {"a": 10.77, "b": 5.244, "c": 9.769, "beta": 118.46}, "sites": [["Ba", "4e", 0, 0.1152, 0.25], ["Te", "8f", 0.1538, 0.3862, 0.0337]], "relaxed_in": "r²SCAN+rVV10", "starting_structure": "a calculated one from the Alexandria database"}, "values": {"gap_slope_with_pressure_meV_per_GPa": -5.0, "gap_slope_with_log_volume_eV": 0.13, "least_direct_gap_slope_with_log_volume_eV": 0.48, "hydrostatic_bulk_modulus_GPa": 26.7}, "ground_state": {"method": "r²SCAN+rVV10", "program": "dft", "energy_above_hull_meV_per_atom": 31, "band_gap_eV": 0.55, "band_gap_with_spin_orbit_eV": 0.44, "magnetic_order": "none"}, "notes_on_the_results": {"notes": ["With 2% less and more volume (steps of 0.02 in ln V), and the shape and atoms relaxed, the pressure changes by +0.55 and −0.52 GPa, which is a bulk modulus of 26.7 GPa. Each 1% of volume changes a by 0.18%, b by 0.50% and c by 0.49%, and the angles too.", "The r²SCAN+rVV10 gap changes by −1 meV when squeezed and by +5 meV when stretched, so dE/d ln V is 0.13 eV and dE/dP is −5.0 meV per GPa. The two sides differ, so that slope is rough.", "The least direct gap changes by −9 meV when squeezed and by +10 meV when stretched, so its dE/d ln V is 0.48 eV and its dE/dP is −17.9 meV per GPa.", "A slope of under 1 eV in the volume is within the method's error, so even its sign is unsure.", "The remaining notes are on the crystal's structure and ground state.", "The crystal lies 31 meV per atom above another structure of this formula, one from the Materials Project in space group I4/mcm."]}, "run_times": {"this_property": ["r²SCAN+rVV10 relaxation in a fixed cell, 7 runs (6 atoms, 192 k-points): from 9 s (1 step) to 16 s (5 steps) on 16 vCPUs (AMD EPYC), summing to 87 s.", "r²SCAN+rVV10 single point with band energies, 3 runs (6 atoms, 96 k-points, bands at 62 k-points): 19 s each on 4 vCPUs (AMD EPYC), summing to 57 s.", "Together these used 27 vCPU-minutes."]}}